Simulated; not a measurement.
{"formula": "SrCo2(PO4)2", "space_group": "P-1", "property": "band gap and magnetic moments under pressure", "method": {"name": "r²SCAN+U (U = 2.3 eV on Co), from cells of slightly less and more volume with the shape and atoms relaxed, at 0 K", "program": "dft", "known_error": "In our tests of r²SCAN on nine mostly stiff crystals without moments, the gap's dE/d ln V was on average 1.0 eV from the measured one and its dE/dP 7 meV per GPa, though a soft crystal's error per GPa can be many times that, and those tests say nothing of a magnet's slopes."}, "notes": ["The remaining notes are on the crystal's structure and ground state.", "In our tests on oxides, the gap in r²SCAN with a U missed measured ones by 0.5 eV on average, and was about as often too wide as too narrow.", "r²SCAN+U can choose the wrong magnetic order, or give one to a crystal that really has none."], "caution": "Some of these results are doubtful; see the notes after them.", "values": {"gap_slope_with_pressure_meV_per_GPa": -7.7, "gap_slope_with_log_volume_eV": 0.48, "least_direct_gap_slope_with_log_volume_eV": -0.2, "log_moment_slope_with_log_volume": 0.02, "hydrostatic_bulk_modulus_GPa": 62.6}, "structure": {"cell": {"a": 5.02, "b": 8.661, "c": 9.294, "alpha": 114.27, "beta": 102.92, "gamma": 92.97}, "sites": [["Sr", "2i", 0.225, 0.2336, 0.0531], ["Co", "2i", 0.1592, 0.4174, 0.706], ["Co", "2i", 0.3845, 0.1082, 0.4145], ["P", "2i", 0.106, 0.7805, 0.6894], ["P", "2i", 0.3066, 0.7081, 0.187], ["O", "2i", 0.0088, 0.3347, 0.8414], ["O", "2i", 0.0092, 0.6196, 0.7066], ["O", "2i", 0.0267, 0.9355, 0.8186], ["O", "2i", 0.0695, 0.2313, 0.4783], ["O", "2i", 0.3553, 0.7538, 0.0535], ["O", "2i", 0.4165, 0.7958, 0.6992], ["O", "2i", 0.423, 0.8662, 0.3588], ["O", "2i", 0.4406, 0.5568, 0.2007]], "relaxed_in": "r²SCAN+U (U = 2.3 eV on Co)", "starting_structure": "a calculated one from the Materials Project"}, "ground_state": {"method": "r²SCAN+U", "program": "dft", "energy_above_hull_meV_per_atom": 0, "band_gap_eV": 3.69, "magnetic_order": "ferrimagnetic"}, "notes_on_the_results": {"notes": ["With 2% less and more volume (steps of 0.02 in ln V), and the shape and atoms relaxed, in the same magnetic order, the pressure changes by +1.28 and −1.22 GPa, which is a bulk modulus of 62.6 GPa. Each 1% of volume changes a by 0.25%, b by 0.28% and c by 0.37%, and the angles too.", "The r²SCAN+U gap changes by −12 meV when squeezed and by +8 meV when stretched, so dE/d ln V is 0.48 eV and dE/dP is −7.7 meV per GPa.", "The least direct gap changes by +5 meV when squeezed and by −3 meV when stretched, so its dE/d ln V is −0.20 eV and its dE/dP is 3.2 meV per GPa.", "The integral of the spin density's size, which is 0.46 μB per atom, changes by −0.04% when squeezed and by +0.04% when stretched, so d ln m/d ln V is 0.02.", "A slope of under 1 eV in the volume is within the method's error, so even its sign is unsure.", "The remaining notes are on the crystal's structure and ground state.", "Its opposed Co moments are equal, as in an antiferromagnet, and it counts as ferrimagnetic only because no symmetry relates their sites."]}, "run_times": {"this_property": ["r²SCAN+U relaxation in a fixed cell, 11 runs (26 atoms, 128 k-points, spin-polarised): from 62 s (3 steps) to 3.0 min (5 steps) on 16 vCPUs, summing to 21 min.", "r²SCAN+U single point with band energies, 3 runs (26 atoms, 128 k-points, spin-polarised): from 37 s (bands at 80 k-points) to 50 s (bands at 79 k-points) on 16 vCPUs (AMD EPYC), summing to 2.2 min.", "Together these used 6.2 vCPU-hours."]}}